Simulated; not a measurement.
{"formula": "CoPd2Te6", "space_group": "P-31m", "property": "one free layer's structure and bands, and the energy to peel it off the crystal", "method": {"name": "r²SCAN+rVV10", "program": "dft", "known_error": "In our tests its exfoliation energies lay within the wide scatter of measurements for three crystals and 35% under the one measurement for a fourth, and of gapless layers only graphene has been compared, whose work function it put 0.3 eV too low."}, "notes": ["Energies are for each Å² that the layer has in the crystal.", "The layer's values leave out spin–orbit coupling.", "The shortest contact between the crystal's layers is Te–Te.", "The layer was relaxed with about 14 Å of vacuum between its images, keeping its symmetry, and wasn't tested for distortions or unstable vibrations. Its cell is converged to about 0.3% by its stress, with any steps made between relaxations in fixed cells.", "The space group and the ground state are the bulk crystal's, as are the sizes of the errors in the later notes, though their warnings about the method hold for the layer too."], "values": {"exfoliation_energy_meV_per_Å2": 38.8, "exfoliation_energy_meV_per_atom": 177, "layer_band_gap_eV": 0.0, "layer_states_at_fermi_level_per_eV_per_atom": 0.21, "layer_work_function_eV": 5.0, "layer_magnetic_order": "none", "layer_thickness_between_outermost_nuclei_Å": 2.89, "layer_strain_when_freed_percent": -4.2, "layer_spacing_in_the_crystal_Å": 5.22, "shortest_contact_between_layers_Å": 3.36}, "structure": {"free_layer": {"layer_group_in_its_standard_setting": "p-31m", "cell": {"a": 6.592, "b": 6.592, "gamma": 120.0}, "columns": ["element", "x", "y", "height_Å"], "atoms": [["Co", 0.0, 0.0, 0.0], ["Pd", 0.3333, 0.6667, 0.0], ["Pd", 0.6667, 0.3333, 0.0], ["Te", 0.0, 0.3179, -1.447], ["Te", 0.3179, 0.0, -1.447], ["Te", 0.6821, 0.6821, -1.447], ["Te", 0.0, 0.6821, 1.447], ["Te", 0.3179, 0.3179, 1.447], ["Te", 0.6821, 0.0, 1.447]], "relaxed_in": "r²SCAN+rVV10"}, "bulk_crystal": {"cell": {"a": 6.883, "c": 5.224}, "sites": [["Co", "1a", 0, 0, 0], ["Pd", "2c", "1/3", "2/3", 0], ["Te", "6k", 0.3166, 0, 0.2549]], "relaxed_in": "r²SCAN+rVV10", "starting_structure": "a guess, made by putting other elements into another crystal's structure, and relaxing or resizing it with learned potentials"}}, "ground_state": {"method": "r²SCAN+rVV10", "program": "dft", "energy_above_hull_meV_per_atom": 0, "magnetic_order": "none"}, "run_times": {"this_property": ["r²SCAN+rVV10 single point, 10 runs (9 atoms): from 8 s to 44 s (both of those: 832 k-points) on 16 vCPUs (Intel Xeon), summing to 4.4 min.", "r²SCAN+rVV10 single point, 2 runs (9 atoms, cell with vacuum): 20 s (81 k-points) and 21 s (64 k-points) on 4 vCPUs (Intel Xeon).", "r²SCAN+rVV10 relaxation in a fixed cell, 5 runs (9 atoms, 64 k-points, cell with vacuum): from 9 s (4 steps) to 16 s (5 steps) on 16 vCPUs (Intel Xeon), summing to 59 s.", "r²SCAN+rVV10 single point with band energies (9 atoms, 81 k-points, bands at 50 k-points, cell with vacuum): 11 s on 16 vCPUs (AMD EPYC).", "Together these used 91 vCPU-minutes."]}}